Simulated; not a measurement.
{"formula": "BaAl4", "space_group": "I4/mmm", "property": "relaxed structure and formation energy", "method": {"name": "r²SCAN", "program": "dft", "known_error": "On alloys and other crystals with few anions or none in our tests, it missed measured formation enthalpies by 0.05 eV per atom and volumes by 1.5% on average. Its competing phases and elements may have used any of our builds. Put on one zero, their energies agreed within 0.13 meV per atom in nine of ten, but about one magnetic run in fifty ended in another state."}, "notes": ["The hull is built from a list of measured and predicted phases of these elements, in the same method. Most of those were relaxed by a learned potential and then loosely by DFT, which in a few left the potential's cell as it was.", "The states at the Fermi level are averaged over about 0.1 eV.", "The formation energy is relative to bcc Ba and fcc Al."], "values": {"formation_energy_eV_per_atom": 0.036, "energy_above_hull_meV_per_atom": 316, "cohesive_energy_eV_per_atom": 3.24, "band_gap_eV": 0.0, "states_at_fermi_level_per_eV_per_atom": 0.37, "unenhanced_sommerfeld_coefficient_mJ_per_K2_per_mol_of_atoms": 0.86, "density_g_per_cm3": 3.44, "volume_Å3_per_atom": 23.66, "magnetic_order": "none", "dimensions_of_bonding": 3, "is_polar": false, "nearest_neighbours_Å": {"Al–Al": 2.56, "Ba–Al": 3.29}, "neighbours": {"Ba": "16 Al (8 at 3.29 and 8 at 3.71 Å)", "Al": "7 Al (1 at 2.56, 4 at 3.03 and 2 at 3.12 Å) and 4 Ba (2 at 3.29 and 2 at 3.71 Å)"}, "lowest_mixture_of_other_formulas": [{"formula": "BaAl2", "space_group": "P4/nmm", "share_of_atoms": 0.6, "formation_energy_eV_per_atom": -0.291, "structure_is_by_analogy": true}, {"formula": "Al", "share_of_atoms": 0.4}], "energy_above_that_mixture_meV_per_atom": 211}, "measured": ["Measured: density 3.54 g/cm³ (X-ray density).", "Measured: formation enthalpy -28 kcal/mol (298 K).", "Measured: formation enthalpy -28 kcal/mol, or -0.243 eV/atom (298 K)."], "structure": {"cell": {"a": 6.968, "c": 4.873}, "sites": [["Ba", "2a", 0, 0, 0], ["Al", "8j", 0.1836, 0.5, 0]], "relaxed_in": "r²SCAN", "before_relaxation": {"source": "a guess, made by putting other elements into a known structure and scaling its cell", "space_group": "I4/m", "cell": {"a": 6.917, "c": 4.372}, "sites": [["Ba", "2a", 0, 0, 0], ["Al", "8h", 0.1964, 0.4041, 0]]}}, "notes_on_the_results": {"notes": ["DFT reaches this structure both by itself and after a learned potential has taken the relaxation's first steps. No distortion of lower symmetry was looked for, except any that an order of spins or orbitals brings, so the crystal may be unstable against one.", "The crystal's relaxation began in space group I4/m with 5 atoms in the primitive cell, and ended within 0.03 Å of the higher symmetry of space group I4/mmm.", "The crystal lies 316 meV per atom above another structure of this formula, one from the Materials Project in space group I4/mmm too but with its atoms arranged differently. That structure has a formation energy of −0.280 eV per atom and 23.6 Å³ per atom, and is listed with 5 atoms in its primitive cell. On its own mesh of k-points, that structure's gap is zero in r²SCAN.", "No moments survive from a start with parallel spins."]}, "run_times": {"relaxation_and_ground_state": ["The learned potential PET-MAD, first guess at the structure, which DFT may not use (5 atoms): 9 s on 4 vCPUs (Intel Xeon).", "r²SCAN single point, 4 runs (5 atoms): from 6 s to 10 s (both of those: 96 k-points, spin-polarised) on 4 vCPUs (Intel Xeon), summing to 32 s.", "r²SCAN relaxation, 4 runs (5 atoms): from 7 s (160 k-points, 2 steps) to 15 s (320 k-points, 9 steps) on 4 vCPUs (Intel Xeon), summing to 43 s.", "r²SCAN relaxation (5 atoms, 720 k-points, 6 steps): 13 s on 16 vCPUs (Intel Xeon).", "r²SCAN single point with band energies (5 atoms, 360 k-points, bands at 195 k-points): 17 s on 4 vCPUs (Intel Xeon).", "Together these used 10 vCPU-minutes."]}}